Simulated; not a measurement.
{"fragment": "H", "formula": "H", "covered_by": "Cl*, 8 in the cell, or 5.5 a nm²", "face": "θ-CuAl₂(001)", "about": "Part of a network of reactions for the thermal atomic layer deposition of CuAl2 on itself. The slab was cut from the crystal at rev-vdW-DF2's lattice (a = 6.044, c = 4.870 Å), and is 7.1 Å thick, with its lowest 55% of atoms held and Al outermost. In rev-vdW-DF2 it had the lowest surface energy of 29 endings of 9 low-index faces that aren't polar, each in its smallest cell, at chemical potentials midway between those of the film's equilibria with its two neighbouring solids. In rev-vdW-DF2's tests of this slab with Cl, CO and an adatom, a finer k-mesh than the energies' moved an energy of adsorption by up to 0.07 eV (5.8%), a wider cell (where the site was the same) by 0.02 eV (1.8%), and more held layers by 0.10 eV (8.0%), where the percentages are of those energies' mean size. The film is taken to be this form of the crystal, though it may grow in another, or be amorphous.", "method": "Plane-wave PAW DFT in our DFT code. rev-vdW-DF2 made the structures and vibrations, from starts that learned potentials proposed, and r²SCAN+rVV10, optB88-vdW and RPBE are single points on those structures. optB88-vdW is close kin to rev-vdW-DF2, so their agreement shows little. RPBE has no dispersion, so it binds large fragments too weakly, to the slab and to each other. A star marks what is adsorbed. Energies are electronic, with no zero-point energy unless they say so. PET-MAD ran with D3 dispersion. The slab is Al64Cu24, with its lowest 48 atoms held, in a cell of 1.46 nm² by 22.5 Å, with a dipole correction. Its k-mesh is 3×3 for structures and 3×3 for energies, which are extrapolated from a Gaussian smearing of 0.2 eV. Each energy had a search for lower electronic states. rev-vdW-DF2's also tested for a magnet, and the other methods have spin only where it found one. In a bond or a structure the slab's atoms are marked (s) and the layer's (l), and z is from the slab's highest atom under the layer alone. Atoms count as bonded within 1.22 times the sum of their covalent radii plus 0.1 Å, and hollows of different stacking aren't told apart. Wavenumbers are with the slab held still, so by the reduced mass the stretch of a bond to one of its atoms is too low, by up to about half where that atom is much the lighter. The layer is held still too, so the stretch of a heavy atom's bond to one of its light atoms can be several times too low. The layer's copies are spectators, and whatever the equation names is added to them. Every structure has that same count, which stay whole on the slab but are arranged anew, and its energy is taken against the layer alone, as its own search arranged it, which needn't be the lowest way. What is added can squeeze the spectators into the rest of a small cell, which can cost more than on a wide face at this coverage. Only a metal atom that is added, bare or in a complex, may bond to spectators, and not if one of its ligands is their like. Any other bond to one counts as another species, and so as another step. Whether such a layer would form, or last at a process's temperature, isn't tested here.", "the_layer_alone_in_rev-vdW-DF2": {"copies_by_their_bonds": {"Cl to 2 Al": 4, "Cl to 1 Al": 4}}, "known_errors": ["Against 9 binding energies of H, O and small molecules on Ru, Rh and Ir, derived from measurements, the mean absolute error was 0.33 eV (29% of the mean size) in rev-vdW-DF2, 0.49 (43%) in r²SCAN+rVV10, 0.33 (29%) in optB88-vdW and 0.29 (25%) in RPBE. In rev-vdW-DF2, all of them were too strong. RPBE's error is mostly that of NH₃ and two alkanes, which it binds too weakly or not at all. In rev-vdW-DF2, 7 differences between them of over 0.2 eV (0.61 on average) were 25% off, and 100% had the right sign. So rev-vdW-DF2 missed our pass mark (0.2 eV and 25%, with differences under 50% off and 85% right in sign). Trends between faces are barely tested. No measured case had a halogen, a precursor or a large ligand, or was on Mo or a compound.", "That check is of clean faces. Among spectators only two values were checked, water's binding among O on Ru and CO's barrier to burning among O on Rh (with 0.44 of a layer, against the measured 0.5), and the mean absolute error was 0.18 eV (20% of the mean size) in rev-vdW-DF2, 0.33 (37%) in r²SCAN+rVV10, 0.18 (21%) in optB88-vdW and 0.27 (30%) in RPBE. These are too few for a pass.", "A lower arrangement may exist. A fragment that is no step's reactant has seldom had such a start.", "Of 161 random states and tops on covered faces, a search twice as long from another seed found one lower by over 0.1 eV for 29 (18%), by 1.12 eV at most, and only a higher one for 25. It found one for 1 of the 2 that had none.", "In 14 random cases with no spin in the narrower cells, VASP's r²SCAN+rVV10 gave the saddles' heights over their two ends within 0.008 eV of this program's on average (1.0% of their mean size), and 0.04 eV at worst."], "search": "The learned potential PET-MAD relaxed 64 starts, and then 32 changes to the lowest. Some were set aside, as it bonded to a spectator (3 starts). Another learned potential relaxed the lowest again. DFT relaxed 5 of the proposed structures.", "reaction": "0.5 H2(g) → H*", "its_energy_eV": {"covered": {"rev-vdW-DF2": -0.03, "r²SCAN+rVV10": -0.18, "optB88-vdW": -0.04, "RPBE": 0.12, "range": "0.30 eV, of values near zero (0.15 eV without RPBE)", "signs": "differ, but only by RPBE's"}, "clean": {"rev-vdW-DF2": -0.09, "r²SCAN+rVV10": -0.07, "optB88-vdW": -0.14, "RPBE": -0.03}}, "rise_from_the_clean_face_eV": {"rev-vdW-DF2": 0.06, "r²SCAN+rVV10": -0.1, "optB88-vdW": 0.1, "RPBE": 0.15, "range": "0.25 eV, 244% of their mean size (0.20 eV without RPBE)", "signs": "differ"}, "in_rev-vdW-DF2": {"bonded": "H to 2 Al", "bonded_on_the_clean_face": "H to 1 Al", "bonds_to_the_slab_Å": {"H1–Al(s)": [1.67, 1.78]}, "bader_charge_e": -0.83, "work_function_eV": {"the_layer_alone": 5.16, "with_it": 5.17}, "wavenumbers_cm-1": "512 915 1607", "to_the_nearest_spectators_Å": ["H1–Cl(l) 2.78", "H1–Cl(l) 2.84", "H1–Cl(l) 4.18"], "structure_Å": "H1 0.00 0.00 0.50; Al(s) -1.29 -1.13 0.02; Al(s) 0.78 0.95 -0.63; Cl(l) -1.36 -1.85 2.07; Cl(l) -1.32 1.99 2.04; Cl(l) 2.93 -2.88 1.32"}, "run_times": ["a search for a fragment's layers with the learned potential PET-MAD (108 atoms): 1,717 s on 16 vCPUs (AMD EPYC).", "anneals by molecular dynamics, and relaxations with a learned potential, and not DFT (96 atoms): 93 s on one shared H100.", "relaxations with a learned potential, and not DFT, 2 runs (96 to 97 atoms): 1 s each on one shared H100.", "rev-vdW-DF2 relaxation of a slab in our DFT code, 10 runs (96 to 97 atoms): 80 to 358 s each on 16 vCPUs (AMD EPYC, Intel Xeon).", "rev-vdW-DF2 single point on a slab in our DFT code, with a search for lower electronic states, 3 runs (96 to 97 atoms): 35 to 732 s each on 16 vCPUs (AMD EPYC, Intel Xeon).", "a search for a fragment's poses with the learned potential PET-MAD (89 atoms): 40 s on 16 vCPUs (AMD EPYC).", "a search for a fragment's poses among spectators with the learned potential PET-MAD (97 atoms): 255 s on 16 vCPUs (AMD EPYC).", "r²SCAN+rVV10 single point on a slab in our DFT code, with a search for lower electronic states, 2 runs (96 to 97 atoms): 163 to 338 s each on 16 vCPUs (AMD EPYC, Intel Xeon).", "optB88-vdW single point on a slab in our DFT code, with a search for lower electronic states, 2 runs (96 to 97 atoms): 50 to 65 s each on 16 vCPUs (AMD EPYC, Intel Xeon).", "RPBE single point on a slab in our DFT code, with a search for lower electronic states, 2 runs (96 to 97 atoms): 40 to 110 s each on 16 vCPUs (AMD EPYC, Intel Xeon).", "rev-vdW-DF2 force constants of an adsorbate by finite differences in our DFT code (97 atoms): 174 s on 16 vCPUs (AMD EPYC)."]}